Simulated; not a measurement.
{"formula": "BaNi3Al2", "space_group": "P6/mmm", "property": "relaxed structure and formation energy", "method": {"name": "r²SCAN", "program": "dft", "known_error": "On alloys and other crystals with few anions or none in our tests, it missed measured formation enthalpies by 0.05 eV per atom and volumes by 1.5% on average. Its competing phases and elements may have used any of our builds. Put on one zero, their energies agreed within 0.13 meV per atom in nine of ten, but about one magnetic run in fifty ended in another state."}, "notes": ["A learned potential took the relaxation's first steps, and DFT finished it. No distortion of lower symmetry was looked for, except any that an order of spins or orbitals brings, so the crystal may be unstable against one.", "The hull is built from a list of measured and predicted phases of these elements, in the same method. Most of those were relaxed by a learned potential and then loosely by DFT, which in a few left the potential's cell as it was.", "In our tests the cohesive energies of 22 transition metals missed by 0.4 eV per atom on average, and a compound carries its elements' errors in proportion.", "The states at the Fermi level are averaged over about 0.1 eV.", "The formation energy is relative to bcc Ba, ferromagnetic fcc Ni and fcc Al.", "Our list of phases has no other structure of this formula, so none was compared."], "structure": {"cell": {"a": 5.536, "c": 3.753}, "sites": [["Ba", "1a", 0, 0, 0], ["Ni", "3g", 0.5, 0, 0.5], ["Al", "2c", "1/3", "2/3", 0]], "relaxed_in": "r²SCAN", "before_relaxation": {"source": "a guess, made by putting other elements into a known structure and scaling its cell", "space_group": "P6/mmm", "cell": {"a": 5.437, "c": 3.918}, "sites": [["Ba", "1a", 0, 0, 0], ["Ni", "3g", 0.5, 0, 0.5], ["Al", "2c", "1/3", "2/3", 0]]}}, "values": {"formation_energy_eV_per_atom": -0.268, "energy_above_hull_meV_per_atom": 217, "cohesive_energy_eV_per_atom": 4.13, "band_gap_eV": 0.0, "states_at_fermi_level_per_eV_per_atom": 0.37, "unenhanced_sommerfeld_coefficient_mJ_per_K2_per_mol_of_atoms": 0.87, "density_g_per_cm3": 6.12, "volume_Å3_per_atom": 16.6, "magnetic_order": "none", "dimensions_of_bonding": 3, "is_polar": false, "nearest_neighbours_Å": {"Ni–Al": 2.46, "Ba–Al": 3.2}, "neighbours": {"Ba": "6 Al at 3.20 Å, 12 Ni at 3.34 Å and 2 Ba at 3.75 Å", "Ni": "4 Al at 2.46 Å, 4 Ni at 2.77 Å and 4 Ba at 3.34 Å", "Al": "6 Ni at 2.46 Å, 3 Al at 3.20 Å and 3 Ba at 3.20 Å"}, "lowest_mixture_of_other_formulas": [{"formula": "Ni5Al3", "space_group": "Cmmm", "share_of_atoms": 0.667, "formation_energy_eV_per_atom": -0.559, "structure_is_from": "the Materials Project"}, {"formula": "NiAl", "space_group": "Pm-3m", "share_of_atoms": 0.167, "formation_energy_eV_per_atom": -0.676, "structure_is_from": "the Materials Project"}, {"formula": "Ba", "share_of_atoms": 0.167}], "energy_above_that_mixture_meV_per_atom": 217}, "notes_on_the_results": {"notes": ["No lower state came from starting with parallel or opposed spins."]}, "run_times": {"relaxation_and_ground_state": ["The learned potential PET-OMat, first guess at the structure, which DFT may not use (6 atoms): 10 s on 4 vCPUs (AMD EPYC).", "r²SCAN single point, 9 runs: from 7 s (6 atoms, 96 k-points, spin-polarised) to 19 s (6 atoms, 490 k-points, spin-polarised, light settings) on 4 vCPUs (AMD EPYC), summing to 1.7 min.", "r²SCAN single point, 3 runs (12 atoms, spin-polarised, light settings): from 14 s to 15 s (both of those: 240 k-points) on 16 vCPUs (AMD EPYC), summing to 43 s.", "r²SCAN relaxation (6 atoms, 490 k-points, 5 steps): 15 s on 4 vCPUs (AMD EPYC).", "r²SCAN relaxation (6 atoms, 1,053 k-points, 4 steps): 7 s on 16 vCPUs (AMD EPYC).", "r²SCAN single point with band energies (6 atoms, 539 k-points, bands at 190 k-points): 12 s on 4 vCPUs (AMD EPYC).", "Together these used 23 vCPU-minutes."]}}